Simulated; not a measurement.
{"formula": "RhPtAl", "space_group": "I4mm", "property": "electric field gradients and quadrupole couplings", "method": {"name": "r²SCAN", "program": "dft", "known_error": "These runs use's own PAW data, which differ from the ground state's."}, "notes": ["The gradients are for atoms at rest. Vzz is the tensor's principal value of largest size. A coupling is the size of eQVzz/h, for the isotope's tabulated quadrupole moment Q (Stone, IAEA, INDC(NDS)-0833, 2021).", "Spin–orbit coupling is left out, which can move the gradients at and beside Pt. In our tests it moved some heavy elements' by next to nothing, and Bi's in Bi₂Se₃ by over half.", "We haven't compared a gradient at Pt with measurement, so the known error doesn't cover it."], "caution": "Some of these results are doubtful; see the notes after them.", "structure": {"cell": {"a": 2.856, "c": 10.314}, "sites": [["Rh", "2a", 0, 0, 0], ["Pt", "2a", 0, 0, 0.3032], ["Al", "2a", 0, 0, 0.6455]], "relaxed_in": "r²SCAN", "starting_structure": "a calculated one from the Alexandria database"}, "values": {"sites": {"Rh": {"Vzz_1e21_V_per_m2": 3.03, "asymmetry": 0.0}, "Pt": {"Vzz_1e21_V_per_m2": 4.35, "asymmetry": 0.0, "Vzz_axis": "along c"}, "Al": {"Vzz_1e21_V_per_m2": -0.33, "asymmetry": 0.0, "isotope": "27Al", "quadrupole_coupling_size_MHz": 1.19, "highest_NQR_line_MHz": 0.356}}}, "ground_state": {"method": "r²SCAN", "program": "dft", "energy_above_hull_meV_per_atom": 64, "magnetic_order": "none"}, "notes_on_the_results": {"notes": ["By Löwdin's projections in the DFT code, Pt's d orbitals hold 9.03 electrons, and dxy + dx²−y² − (dxz + dyz)/2 − dz² is −0.03, with z along the axis of Vzz. These counts move charge from anions to cations, so they compare only between sites with like neighbours, and to about 0.03 electron. A positive imbalance makes Vzz more positive, but uneven p orbitals, which aren't counted, often outweigh it.", "The gradient at Pt is what is left of large parts that cancel.", "At Rh and Al, a coarser mesh of k-points may change the gradient by up to a quarter, or by 0.04 × 10²¹ V/m² where it is small.", "The remaining notes are on the crystal's structure and ground state.", "Another structure of this formula, one built by analogy with a form of LaPtAl, in space group Pnma, lies 55 meV per atom below the crystal."]}, "run_times": {"this_property": ["r²SCAN single point with electric field gradients (3 atoms, 24,696 k-points): 60 s on 4 vCPUs (Intel Xeon).", "r²SCAN single point with electric field gradients on a coarser k-mesh as a check (3 atoms, 9,216 k-points): 22 s on 4 vCPUs (Intel Xeon).", "r²SCAN single point (3 atoms, 6,561 k-points): 28 s on 4 vCPUs (Intel Xeon).", "Together these used 7.3 vCPU-minutes."]}}